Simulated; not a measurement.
{"film": "amorphous In–Ga oxide (In:Ga = 1:2)", "defect": "one added H", "method": "Plane-wave PAW DFT in VASP 6.6.1, with the potentials In_d, Ga_d_GW, Zn, O and H, at 450 eV, in a periodic amorphous cell of about 72 metal atoms, made self-consistent at the one k-point (¼, ¼, ¼). Each run begins with a rough one in PBEsol, which in a charged cell gives a BRMIX warning, as it starts from neutral atoms. Every run is a single point at a structure that r²SCAN relaxed in our DFT code, in a cell that a learned potential had quenched. A defect's structure is a minimum from a search about one site. It needn't be the lowest there, nor its charge the stable one. The cell has one defect for about 100 O, and a uniform background cancels any charge. Its O are matched to the perfect film's by the least movement, which also names any vacant site, and a distance from the defect is from the nearest of that site and its H. r²SCAN and LAK are meta-GGAs, and HSE06 is a screened hybrid. A quadrupole coupling, as NMR sees it, is C_Q = eQV_zz/h, where V_zz is the largest principal value in size of the electric field gradient at the nucleus, with the atoms at rest and no spin. η is that tensor's asymmetry, from 0 to 1, and near 1 the sign of C_Q means little. Q is 2.85783 for ²H, −25.58 for ¹⁷O, 772 for ¹¹⁵In, 107 for ⁷¹Ga and 122 for ⁶⁷Zn, in mb (Pyykkö, Mol. Phys. 116, 1328, 2018), the last good to 8%. The cores are frozen, so their polarisation is left out. The atoms described are any H, any hydroxyl's O, the nearest metal to any H on metal and, where electrons are trapped, the nearby metal or pair of metals whose spheres gain most s electrons in r²SCAN. Beside an H, those must also match the metals that hold the electrons in our DFT code. If that leaves no O or no metal, the most changed one is added, which is that within 4 Å whose 1s level the defect moves most, up or down. In, Ga and Zn count as bonded to O within 2.65, 2.35 and 2.5 Å, and to H within 2.45, 2.2 and 2.25, and H to O within 1.3.", "film's_making": "The film is modelled by 8 cubic, periodic and stoichiometric cells of 180 atoms, with no surface and no hydrogen of their own. A learned potential cooled each from a melt, at 10 K/ps from 1,900 to 700 K, at no pressure. r²SCAN relaxed the cells to zero pressure, though a cube keeps a shear stress of about 1 GPa, and aged them: it put a vacancy (neutral, and +2) or a proton at each O, or a hydride beside each metal atom, relaxed, undid that and relaxed again, and kept any form that was over 0.04 eV lower with no O–O or metal–metal bond. A wider search can still find lower ones. A sputtered or ALD film isn't made so, and its structure may differ.", "known_errors": "Against PySCF's r²SCAN with all electrons in 11 small molecules, the gradients at In, Ga and Zn were on average 10 to 12% too small with the usual potentials, and 2 to 4% with semicore ones, which free the next s and p shells. With either they were about 4% too small at O, and 3% too large at H. In four cells of amorphous InGaZnO₄, semicore potentials raised In's by 10%, Ga's by 9% and Zn's by 4%. No value here is corrected for that. In five defects' cells with the usual potentials, a cutoff of 600 eV or four k-points moved an element's in r²SCAN by under 1% on average. No larger cell was tried, and no second code has repeated a film.", "lab_check": "Against seven measured couplings of Zn, Ga and O in crystalline oxides and hydroxides, r²SCAN's median miss was 20%, which misses our bar of 15%, LAK's 20% and HSE06's 18%. r²SCAN's were 20 to 26% too small at three Ga, 43% at the one Zn, and up to 17% too large at three O. With semicore potentials, which we tried afterwards, its median miss was 18%. We found none at In or H, or in a film.", "series": "Quadrupole couplings: added H atoms in amorphous In–Ga oxide (In:Ga = 1:2)", "cell": {"name": "cell 5, site 92", "atoms_with_no_defect": "In24 Ga48 O108", "side_Å": 13.04, "film's_density_g/cm³": 5.82}, "charge": "+1", "hydrogen_is": "a hydroxyl", "atoms_within_4_Å_of_the_defect_or_described_below,_by_their_numbers_in_this_cell,_xyz_in_Å": "H 180: 0.00 0.00 0.00; O 136: 0.33 -0.76 0.57; O 94: -0.60 1.23 -0.69; Ga 37: -1.38 -0.12 -1.85; In 5: 1.80 0.63 1.52; O 91: -0.28 -1.71 -1.96; In 15: -1.79 -1.34 1.39; Ga 24: 0.41 -2.64 -0.32; O 131: -2.56 -1.07 -0.61; In 13: -1.27 2.36 1.03; O 153: 2.57 1.30 -0.25; O 89: 0.27 1.68 2.38; In 17: 1.11 1.99 -1.86; O 137: 0.09 0.59 -3.16; O 154: -2.57 0.75 1.84; O 92: -0.75 -3.17 1.05; O 169: 2.07 -2.94 0.54; O 85: 2.02 -0.89 2.95; In 9: 1.40 -1.19 -3.22; O 121: -1.14 -1.07 3.37; O 80: 2.68 0.49 -2.67; O 176: -2.72 0.74 -2.75", "nuclei": [{"nucleus": "²H of atom 180", "is": "a hydroxyl's H", "neighbours_(and_how_many_O_each_metal_has)": "nearest O at 1.007 and 1.53 Å; its O has Ga at 2.09 Å (5 O), In at 2.23 Å (5 O), In at 2.35 Å (6 O)", "C_Q_MHz": {"r²SCAN": 0.168, "LAK": 0.163, "HSE06": 0.168}, "η": {"r²SCAN": 0.12, "LAK": 0.14, "HSE06": 0.12}}, {"nucleus": "¹⁷O of atom 136", "is": "a hydroxyl's O", "neighbours_(and_how_many_O_each_metal_has)": "Ga at 2.09 Å (5 O), In at 2.23 Å (5 O), In at 2.35 Å (6 O); H at 1.007 Å", "from_the_defect_Å": 1.01, "in_the_perfect_film": "Ga at 1.95 Å (5 O), In at 2.14 Å (5 O), In at 2.23 Å (6 O)", "moved_from_there_Å": 0.31, "in_the_perfect_film_in_r²SCAN": {"C_Q_MHz": 3.81, "η": 0.62}, "C_Q_MHz": {"r²SCAN": -2.96, "LAK": -3.26, "HSE06": -2.97}, "η": {"r²SCAN": 0.91, "LAK": 0.73, "HSE06": 0.98}}, {"nucleus": "⁷¹Ga of atom 24", "is": "the most changed metal within 4 Å", "neighbours": "O at 1.87, 1.90, 1.98, 2.00 and 2.09 Å; nearest metal In at 3.08 Å", "from_the_defect_Å": 2.7, "in_the_perfect_film": "O at 1.88, 1.91, 1.95, 2.01 and 2.06 Å; nearest metal In at 2.99 Å", "moved_from_there_Å": 0.08, "in_the_perfect_film_in_r²SCAN": {"C_Q_MHz": 7.8, "η": 0.66}, "C_Q_MHz": {"r²SCAN": 12.3, "LAK": 12.4, "HSE06": 12.7}, "η": {"r²SCAN": 0.5, "LAK": 0.52, "HSE06": 0.49}}], "other_atoms_within_4_Å": {"columns": "the atom (and its neighbours), its distance from the defect in Å, C_Q in MHz in the perfect film in r²SCAN, the same here in r²SCAN, LAK and HSE06, and η here in r²SCAN", "rows": ["O 94 (In2Ga, was In3Ga) 1.53 3.45 3.70 3.45 3.91 0.63", "Ga 37 (5 O) 2.31 -13.8 -15.2 -15.3 -15.6 0.86", "In 5 (5 O) 2.44 -159 -186 -185 -195 0.81", "O 91 (InGa3) 2.62 -1.84 2.05 1.98 2.08 0.26", "In 15 (6 O) 2.63 -133 -142 -140 -149 0.81", "O 131 (InGa2) 2.84 -5.10 5.63 5.20 5.88 0.74", "In 13 (6 O) 2.88 -142 -102 -101 -110 0.20", "O 153 (In2Ga2) 2.89 2.44 2.20 2.12 2.26 0.80", "O 89 (In3) 2.93 3.13 3.07 2.80 3.25 0.76", "In 17 (6 O) 2.95 282 215 212 226 0.33", "O 137 (In3Ga) 3.22 2.25 1.54 1.46 1.60 0.95", "O 154 (In4) 3.25 -3.09 -3.00 -2.82 -3.12 0.56", "O 92 (In2Ga) 3.42 4.24 4.69 4.40 4.92 0.48", "O 169 (InGa2) 3.64 4.52 4.63 4.22 4.90 0.93", "O 85 (In3Ga) 3.69 1.40 1.34 1.21 1.42 0.85", "In 9 (6 O) 3.71 205 192 189 200 0.53", "O 121 (In2Ga) 3.72 3.69 3.85 3.55 4.01 0.40", "O 80 (In3Ga) 3.81 2.39 1.34 1.30 1.36 0.74", "O 176 (In2Ga) 3.94 6.04 6.10 5.64 6.39 0.08"]}, "run_times": ["r²SCAN ground state, with core levels and field gradients, in VASP, 2 runs (180 to 181 atoms): 662 to 701 s each on 16 vCPUs (AMD EPYC, Intel Xeon).", "LAK ground state, with core levels and field gradients, in VASP (181 atoms): 802 s on 16 vCPUs (Intel Xeon).", "HSE06 ground state, with core levels and field gradients, in VASP (181 atoms): 4,037 s on 16 vCPUs (AMD EPYC)."]}